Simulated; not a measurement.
{"material": "ZrNi on 4H-SiC(000-1)", "family": "contacts to silicon carbide", "design": {"semiconductor": "4H-SiC", "face": "(000-1)", "contact": "ZrNi"}, "name": "ZrNi on 4H-SiC(000-1)", "semiconductor": "4H-SiC", "semiconductor_face": "(000-1)", "contact": "ZrNi", "contact_structure": "relaxed from COD 2310219", "contact_space_group": "Cmcm", "spin": "none, so any magnetic order is left out", "terminating_element": null, "segregated_element": null, "method": "Periodic cells of alternating semiconductor and contact, each with two interfaces and its own orientation of the contact, which takes the strain. The learned potential PET-MAD chose each cell's endings and arrangement. Our DFT code then relaxed all but the semiconductor's middle in r²SCAN (PAW, 480 eV). A barrier joins r²SCAN's Fermi level to the bulk's HSE06 band edges through the electrostatic potential in that middle, with spin–orbit coupling in the valence edge. It is the named face's, and the interface energy is the mean of that face's and the opposite one's. The interface energy is against the bulk semiconductor and the strained contact, whose strain energy is the learned potential's, at the chemical potentials given, which are in the middle of any range that is left free, and against the pure element for any added atoms. That with no reservoir has each cell at the potentials that favour it least, of those that the two crystals allow. A relaxation has settled once its forces are under 0.12 eV/Å and the next step promises under 0.03 eV, or once they are under 0.35 eV/Å and two steps have gained under 0.03 eV.", "check_against_measurements": {"summary": "This method failed its comparison with measurements on such contacts. Against 8 published barriers of cleanly laid or reacted contacts on bare 6H-SiC, it was 0.39 eV off (root mean square), and 0.18 eV too high on average. Seven more, on oxygen-covered 3C-SiC, were 0.71 eV too low. Over all 15, the difference between two contacts was 0.51 eV off, which is worse than the 0.41 eV of predicting none, and had the right sign in only 12 of 23 pairs that differ by 0.2 eV or more. Most compounds, and interface energies, are unchecked. The calculated gaps are 0.11 to 0.14 eV under the measured ones in Hara's thesis (Kyoto University). So these values are this method's, and aren't known to be a real contact's.", "properties": {}}, "notes": ["on this polar face the barrier is rough, as the potential's slope in the semiconductor's middle is followed in a straight line to the face", "every interface is clean and at 0 K; the search lets the outer 3 to 4 Å of each crystal mix, which for a reactive metal can take up most or all of the contact, as that may be only 11 Å thick", "the search is short and can miss the lowest arrangement, and the barriers have no image lowering or band bending", "the k-mesh is shifted to leave out the zone's centre, so states at a band's very edge aren't sampled; a negative barrier means that the Fermi level lies in the band, and its size is rough", "VASP supplied the band edges' small steps from the k-mesh to the true extrema, and the spin–orbit shift", "the search could add or remove outer atoms, so the element that meets the contact needn't be the one that usually ends this face"], "caution": "Some of these results are doubtful; see the notes after them.", "electron_barrier_eV": 1.79, "hole_barrier_eV": 1.34, "hse06_band_gap_eV": 3.14, "interface_energy_J_per_m2": 1.21, "interface_energy_with_no_reservoir_J_per_m2": 1.47, "values_are": "means over the cells", "cells_without_a_result": 0, "barrier_standard_error_eV": 0.14, "barrier_standard_error_is": "from the 0.27 eV by which such a contact's cells usually scatter", "chemical_potentials_against_the_elements_eV": {"Si": -0.36, "C": -0.36, "Zr": -0.46, "Ni": -0.46}, "cells": [{"contact_face": "(110)", "contact_strains_percent": [1.6, 1.0], "area_angstrom2": 65.5, "formula": "C64Ni25Si70Zr27", "electron_barrier_eV": 2.02, "hole_barrier_eV": 1.12, "interface_energy_J_per_m2": 1.07, "rough_electron_barrier_at_the_opposite_face_eV": 1.01, "k_mesh": [6, 2, 1], "largest_force_eV_per_angstrom": 0.06, "relaxation_settled": true, "thickest_mixed_layer_angstrom": 1.9, "contact_atoms": 52, "contact_atoms_over_3.6_angstrom_from_the_semiconductors": 27, "structure_from_the_learned_potential": {"lattice_angstrom": [[4.614, 2.664, 0.0], [-6.152, 10.655, 0.0], [-0.169, -0.753, 34.948]], "species": ["Zr", "Zr", "Zr", "Ni", "Ni", "Ni", "Ni", "Ni", "Ni", "Si", "Zr", "Zr", "Zr", "Zr", "Zr", "Zr", "Ni", "Si", "Si", "Si", "Si", "Si", "Si", "Si", "Si", "C", "C", "C", "C", "C", "C", "C", "C", "Si", "Si", "Si", "Si", "Si", "Si", "Si", "Si", "C", "C", "C", "C", "C", "C", "C", "C", "Si", "Si", "Si", "Si", "Si", "Si", "Si", "Si", "C", "C", "C", "C", "C", "C", "C", "C", "Si", "Si", "Si", "Si", "Si", "Si", "Si", "Si", "C", "C", "C", "C", "C", "C", "C", "C", "Si", "Si", "Si", "Si", "Si", "Si", "Si", "Si", "C", "C", "C", "C", "C", "C", "C", "C", "Si", "Si", "Si", "Si", "Si", "Si", "Si", "Si", "C", "C", "C", "C", "C", "C", "C", "C", "Si", "Si", "Si", "Si", "Si", "Si", "Si", "Si", "C", "C", "C", "C", "C", "C", "C", "C", "Si", "Si", "Si", "Si", "Si", "Si", "Si", "Si", "C", "C", "C", "C", "C", "C", "C", "C", "Si", "Si", "Si", "Si", "Si", "Zr", "Zr", "Zr", "Ni", "Ni", "Ni", "Ni", "Ni", "Ni", "Zr", "Zr", "Zr", "Zr", "Zr", "Zr", "Ni", "Ni", "Ni", "Ni", "Ni", "Ni", "Zr", "Zr", "Zr", "Zr", "Zr", "Zr", "Ni", "Ni", "Ni", "Ni", "Ni", "Ni", "Zr", "Zr", "Zr"], "cartesian_positions_angstrom": [[3.071, 2.457, -15.63], [0.763, 5.71, -15.548], [-1.426, 9.568, -15.306], [-1.559, 4.429, -14.767], [-3.684, 7.854, -14.628], [0.673, 7.968, -14.488], [0.562, 1.084, -14.278], [2.751, 4.652, -14.32], [-1.147, 11.816, -13.751], [-3.418, 11.268, -13.795], [-1.582, 6.328, -12.868], [0.077, 3.395, -12.825], [1.584, 6.215, -12.547], [3.279, 3.115, -12.462], [-0.092, 9.082, -12.452], [-3.246, 9.036, -12.43], [-4.635, 11.501, -11.846], [-0.039, 5.31, -10.485], [-1.498, 2.625, -10.443], [-3.071, 5.353, -10.431], [-1.575, 7.991, -10.399], [1.526, 2.647, -10.364], [-0.035, 10.7, -10.311], [-3.063, 10.728, -10.292], [-6.064, 10.614, -10.262], [1.538, 6.197, -9.886], [-0.002, 3.551, -9.808], [-1.542, 6.217, -9.804], [3.099, 3.52, -9.794], [-0.015, 8.882, -9.804], [-3.086, 8.918, -9.754], [-1.537, 11.547, -9.647], [1.553, 0.914, -9.64], [1.535, 6.21, -7.946], [-1.539, 6.215, -7.9], [-0.005, 3.554, -7.895], [-0.002, 8.88, -7.893], [3.082, 3.545, -7.875], [-3.078, 8.892, -7.854], [-1.536, 11.546, -7.786], [1.542, 0.899, -7.788], [-1.548, 4.437, -7.299], [1.536, 4.444, -7.295], [0.005, 7.098, -7.297], [-3.076, 7.104, -7.278], [-0.013, 1.788, -7.248], [-1.532, 9.757, -7.238], [-4.606, 9.772, -7.212], [3.078, 1.791, -7.21], [-3.076, 12.442, -5.324], [-0.008, 1.787, -5.345], [-1.534, 9.759, -5.339], [-4.608, 9.767, -5.324], [0.005, 7.101, -5.373], [-3.074, 7.1, -5.361], [1.536, 4.447, -5.37], [-1.542, 4.441, -5.374], [-1.538, 11.54, -4.716], [1.533, 0.894, -4.717], [0.005, 8.874, -4.73], [-3.072, 8.873, -4.719], [1.539, 6.217, -4.738], [-1.534, 6.216, -4.741], [3.071, 3.563, -4.721], [-0.001, 3.562, -4.735], [-1.538, 11.543, -2.832], [1.538, 0.888, -2.832], [0.0, 8.879, -2.832], [-3.076, 8.879, -2.832], [1.538, 6.215, -2.832], [-1.538, 6.215, -2.832], [3.076, 3.552, -2.832], [0.0, 3.552, -2.832], [0.0, 10.655, -2.209], [-3.076, 10.655, -2.209], [-3.076, 5.327, -2.209], [-1.538, 7.991, -2.209], [-1.538, 2.664, -2.209], [0.0, 5.327, -2.209], [0.0, 0.0, -2.209], [1.538, 2.664, -2.209], [0.0, 10.655, -0.315], [-3.076, 10.655, -0.315], [-3.076, 5.327, -0.315], [-1.538, 7.991, -0.315], [-1.538, 2.664, -0.315], [0.0, 5.327, -0.315], [0.0, 0.0, -0.315], [1.538, 2.664, -0.315], [-1.538, 11.543, 0.315], [1.538, 0.888, 0.315], [0.0, 8.879, 0.315], [-3.076, 8.879, 0.315], [1.538, 6.215, 0.315], [-1.538, 6.215, 0.315], [3.076, 3.552, 0.315], [0.0, 3.552, 0.315], [-1.538, 11.543, 2.203], [1.538, 0.888, 2.203], [0.0, 8.879, 2.203], [-3.076, 8.879, 2.203], [1.538, 6.215, 2.203], [-1.538, 6.215, 2.203], [3.076, 3.552, 2.203], [0.0, 3.552, 2.203], [-3.076, 12.431, 2.826], [0.0, 1.776, 2.826], [-1.538, 9.767, 2.826], [-4.614, 9.767, 2.826], [0.0, 7.103, 2.826], [-3.076, 7.103, 2.826], [1.538, 4.44, 2.826], [-1.538, 4.44, 2.826], [-3.078, 12.429, 4.764], [0.002, 1.761, 4.755], [-1.552, 9.784, 4.723], [-4.625, 9.775, 4.755], [0.007, 7.107, 4.692], [-3.081, 7.119, 4.699], [1.546, 4.418, 4.723], [-1.526, 4.426, 4.699], [-1.544, 11.542, 5.406], [1.543, 0.89, 5.435], [-0.007, 8.892, 5.297], [-3.083, 8.886, 5.365], [1.546, 6.202, 5.297], [-1.538, 6.214, 5.279], [3.073, 3.546, 5.406], [0.003, 3.54, 5.365], [-1.542, 6.211, 7.123], [1.567, 6.19, 7.162], [-0.005, 8.915, 7.162], [-3.097, 8.864, 7.267], [-0.022, 3.537, 7.268], [-1.515, 11.541, 7.344], [3.087, 3.569, 7.344], [-4.619, 11.537, 7.382], [1.53, 7.985, 7.676], [-0.011, 5.347, 7.744], [-1.524, 7.968, 7.744], [-4.597, 7.961, 7.911], [-1.554, 2.69, 7.911], [-0.004, -0.005, 7.974], [1.516, 2.7, 7.976], [-3.052, 10.614, 7.977], [1.293, 7.849, 9.508], [-0.002, 5.725, 9.563], [-1.193, 7.795, 9.564], [1.522, 2.994, 9.93], [-2.79, 10.464, 9.932], [-1.704, 3.105, 10.18], [-4.313, 7.626, 10.183], [-0.002, -0.006, 10.255], [-1.895, 6.004, 10.997], [-3.777, 12.018, 11.217], [0.452, 4.632, 11.311], [-1.909, 8.721, 11.321], [0.096, 2.218, 11.702], [-4.173, 9.623, 11.707], [0.23, 7.239, 12.233], [-1.844, 10.931, 12.594], [2.39, 3.575, 12.58], [-1.151, 4.167, 13.295], [-3.112, 7.581, 13.314], [0.967, 0.546, 13.489], [-2.845, 12.551, 14.418], [1.129, 5.448, 13.966], [-0.862, 8.91, 13.985], [-3.202, 9.903, 14.732], [0.839, 2.917, 14.73], [-1.196, 6.421, 14.66], [-0.841, 11.137, 15.641], [3.091, 4.334, 15.584], [1.051, 7.729, 15.52], [-4.307, 11.684, 16.417], [-0.18, 4.724, 16.366], [-2.166, 8.155, 16.451], [-2.003, 13.029, 17.065], [2.174, 5.998, 17.399], [0.076, 9.536, 17.487], [-2.359, 10.477, 17.722], [1.788, 3.39, 17.683], [-0.237, 7.002, 17.871], [-4.724, 9.196, 18.83], [-0.43, 1.948, 18.661], [-2.543, 5.654, 18.668]]}, "structure_relaxed_in_r2scan": {"lattice_angstrom": [[4.614, 2.664, 0.0], [-6.152, 10.655, 0.0], [-0.174, -0.766, 34.931]], "species": ["Zr", "Zr", "Zr", "Ni", "Ni", "Ni", "Ni", "Ni", "Ni", "Si", "Zr", "Zr", "Zr", "Zr", "Zr", "Zr", "Ni", "Si", "Si", "Si", "Si", "Si", "Si", "Si", "Si", "C", "C", "C", "C", "C", "C", "C", "C", "Si", "Si", "Si", "Si", "Si", "Si", "Si", "Si", "C", "C", "C", "C", "C", "C", "C", "C", "Si", "Si", "Si", "Si", "Si", "Si", "Si", "Si", "C", "C", "C", "C", "C", "C", "C", "C", "Si", "Si", "Si", "Si", "Si", "Si", "Si", "Si", "C", "C", "C", "C", "C", "C", "C", "C", "Si", "Si", "Si", "Si", "Si", "Si", "Si", "Si", "C", "C", "C", "C", "C", "C", "C", "C", "Si", "Si", "Si", "Si", "Si", "Si", "Si", "Si", "C", "C", "C", "C", "C", "C", "C", "C", "Si", "Si", "Si", "Si", "Si", "Si", "Si", "Si", "C", "C", "C", "C", "C", "C", "C", "C", "Si", "Si", "Si", "Si", "Si", "Si", "Si", "Si", "C", "C", "C", "C", "C", "C", "C", "C", "Si", "Si", "Si", "Si", "Si", "Zr", "Zr", "Zr", "Ni", "Ni", "Ni", "Ni", "Ni", "Ni", "Zr", "Zr", "Zr", "Zr", "Zr", "Zr", "Ni", "Ni", "Ni", "Ni", "Ni", "Ni", "Zr", "Zr", "Zr", "Zr", "Zr", "Zr", "Ni", "Ni", "Ni", "Ni", "Ni", "Ni", "Zr", "Zr", "Zr"], "cartesian_positions_angstrom": [[3.035, 2.436, -15.656], [0.749, 5.701, -15.566], [-1.445, 9.602, -15.325], [-1.604, 4.4, -14.794], [-3.7, 7.862, -14.618], [0.638, 7.979, -14.556], [0.523, 1.082, -14.343], [2.718, 4.616, -14.34], [-1.202, 11.807, -13.782], [-3.471, 11.238, -13.838], [-1.57, 6.328, -12.947], [0.091, 3.394, -12.971], [1.568, 6.196, -12.554], [3.292, 3.073, -12.484], [-0.062, 9.064, -12.473], [-3.245, 9.052, -12.42], [-4.624, 11.482, -11.898], [-0.054, 5.3, -10.501], [-1.476, 2.634, -10.464], [-3.06, 5.349, -10.452], [-1.572, 7.958, -10.438], [1.51, 2.678, -10.393], [-0.046, 10.692, -10.337], [-3.062, 10.747, -10.298], [-6.046, 10.627, -10.268], [1.54, 6.19, -9.883], [-0.005, 3.56, -9.759], [-1.545, 6.207, -9.767], [3.109, 3.525, -9.799], [-0.015, 8.875, -9.81], [-3.087, 8.914, -9.771], [-1.529, 11.555, -9.65], [1.558, 0.938, -9.63], [1.54, 6.207, -7.946], [-1.537, 6.212, -7.888], [-0.003, 3.554, -7.878], [-0.002, 8.875, -7.901], [3.084, 3.543, -7.88], [-3.076, 8.89, -7.87], [-1.534, 11.546, -7.792], [1.543, 0.907, -7.786], [-1.548, 4.435, -7.28], [1.543, 4.442, -7.283], [0.009, 7.097, -7.289], [-3.078, 7.104, -7.275], [-0.011, 1.785, -7.236], [-1.532, 9.756, -7.24], [-4.602, 9.773, -7.215], [3.083, 1.79, -7.204], [-3.073, 12.441, -5.324], [-0.008, 1.783, -5.342], [-1.533, 9.757, -5.344], [-4.605, 9.767, -5.329], [0.005, 7.099, -5.373], [-3.076, 7.101, -5.364], [1.538, 4.445, -5.367], [-1.544, 4.438, -5.37], [-1.535, 11.539, -4.718], [1.535, 0.892, -4.717], [0.005, 8.873, -4.73], [-3.071, 8.873, -4.72], [1.537, 6.216, -4.734], [-1.537, 6.215, -4.74], [3.071, 3.56, -4.717], [-0.001, 3.559, -4.733], [-1.538, 11.543, -2.832], [1.538, 0.888, -2.832], [0.0, 8.879, -2.832], [-3.076, 8.879, -2.832], [1.538, 6.215, -2.832], [-1.538, 6.215, -2.832], [3.076, 3.552, -2.832], [0.0, 3.552, -2.832], [0.0, 10.655, -2.209], [-3.076, 10.655, -2.209], [-3.076, 5.327, -2.209], [-1.538, 7.991, -2.209], [-1.538, 2.664, -2.209], [0.0, 5.327, -2.209], [0.0, 0.0, -2.209], [1.538, 2.664, -2.209], [0.0, 10.655, -0.315], [-3.076, 10.655, -0.315], [-3.076, 5.327, -0.315], [-1.538, 7.991, -0.315], [-1.538, 2.664, -0.315], [0.0, 5.327, -0.315], [0.0, 0.0, -0.315], [1.538, 2.664, -0.315], [-1.538, 11.543, 0.315], [1.538, 0.888, 0.315], [0.0, 8.879, 0.315], [-3.076, 8.879, 0.315], [1.538, 6.215, 0.315], [-1.538, 6.215, 0.315], [3.076, 3.552, 0.315], [0.0, 3.552, 0.315], [-1.538, 11.543, 2.203], [1.538, 0.888, 2.203], [0.0, 8.879, 2.203], [-3.076, 8.879, 2.203], [1.538, 6.215, 2.203], [-1.538, 6.215, 2.203], [3.076, 3.552, 2.203], [0.0, 3.552, 2.203], [-3.076, 12.431, 2.826], [0.0, 1.776, 2.826], [-1.538, 9.767, 2.826], [-4.614, 9.767, 2.826], [0.0, 7.103, 2.826], [-3.076, 7.103, 2.826], [1.538, 4.44, 2.826], [-1.538, 4.44, 2.826], [-3.076, 12.43, 4.767], [0.003, 1.764, 4.757], [-1.55, 9.784, 4.724], [-4.623, 9.775, 4.757], [0.007, 7.107, 4.693], [-3.081, 7.119, 4.698], [1.548, 4.42, 4.724], [-1.527, 4.427, 4.698], [-1.541, 11.542, 5.406], [1.546, 0.892, 5.433], [-0.006, 8.892, 5.292], [-3.079, 8.885, 5.362], [1.546, 6.204, 5.293], [-1.539, 6.214, 5.275], [3.075, 3.548, 5.406], [0.004, 3.546, 5.362], [-1.544, 6.211, 7.12], [1.568, 6.196, 7.155], [-0.001, 8.915, 7.155], [-3.091, 8.868, 7.266], [-0.017, 3.543, 7.267], [-1.513, 11.545, 7.351], [3.092, 3.571, 7.352], [-4.62, 11.539, 7.389], [1.53, 7.986, 7.672], [-0.009, 5.358, 7.742], [-1.515, 7.968, 7.742], [-4.588, 7.961, 7.913], [-1.551, 2.7, 7.914], [0.001, -0.001, 7.982], [1.517, 2.708, 7.98], [-3.048, 10.614, 7.979], [1.285, 7.843, 9.503], [0.01, 5.722, 9.559], [-1.191, 7.804, 9.559], [1.481, 2.958, 9.914], [-2.846, 10.456, 9.913], [-1.694, 3.12, 10.182], [-4.292, 7.627, 10.18], [-0.014, -0.011, 10.28], [-1.891, 6.012, 10.951], [-3.78, 12.02, 11.247], [0.443, 4.609, 11.29], [-1.936, 8.734, 11.293], [0.068, 2.217, 11.719], [-4.191, 9.602, 11.72], [0.217, 7.234, 12.274], [-1.835, 10.915, 12.566], [2.382, 3.599, 12.555], [-1.161, 4.198, 13.281], [-3.106, 7.563, 13.294], [0.981, 0.555, 13.467], [-2.873, 12.54, 14.333], [1.124, 5.457, 13.971], [-0.864, 8.902, 13.982], [-3.211, 9.892, 14.693], [0.819, 2.918, 14.689], [-1.197, 6.424, 14.659], [-0.857, 11.142, 15.594], [3.077, 4.323, 15.545], [1.054, 7.725, 15.509], [-4.286, 11.692, 16.356], [-0.194, 4.706, 16.332], [-2.196, 8.163, 16.418], [-2.014, 13.02, 17.037], [2.156, 5.992, 17.352], [0.069, 9.532, 17.426], [-2.355, 10.482, 17.668], [1.753, 3.375, 17.643], [-0.264, 6.988, 17.818], [-4.746, 9.174, 18.756], [-0.47, 1.916, 18.6], [-2.555, 5.66, 18.644]]}}, {"contact_face": "(130)", "contact_strains_percent": [0.8, 0.5], "area_angstrom2": 57.4, "formula": "C57Ni24Si62Zr24", "electron_barrier_eV": 1.84, "hole_barrier_eV": 1.29, "interface_energy_J_per_m2": 1.34, "rough_electron_barrier_at_the_opposite_face_eV": 1.03, "k_mesh": [4, 4, 1], "largest_force_eV_per_angstrom": 0.045, "relaxation_settled": true, "thickest_mixed_layer_angstrom": 0.3, "contact_atoms": 48, "contact_atoms_over_3.6_angstrom_from_the_semiconductors": 31, "structure_from_the_learned_potential": {"lattice_angstrom": [[6.152, 5.327, 0.0], [-7.689, 2.664, 0.0], [1.028, 1.85, 35.801]], "species": ["Zr", "Zr", "Zr", "Zr", "Ni", "Ni", "Ni", "Zr", "Zr", "Zr", "Zr", "Ni", "C", "Ni", "Si", "Si", "Si", "Si", "Si", "Si", "Si", "C", "C", "C", "C", "C", "C", "C", "Si", "Si", "Si", "Si", "Si", "Si", "Si", "C", "C", "C", "C", "C", "C", "C", "Si", "Si", "Si", "Si", "Si", "Si", "Si", "C", "C", "C", "C", "C", "C", "C", "Si", "Si", "Si", "Si", "Si", "Si", "Si", "C", "C", "C", "C", "C", "C", "C", "Si", "Si", "Si", "Si", "Si", "Si", "Si", "C", "C", "C", "C", "C", "C", "C", "Si", "Si", "Si", "Si", "Si", "Si", "Si", "C", "C", "C", "C", "C", "C", "C", "Si", "Si", "Si", "Si", "Si", "Si", "Si", "C", "C", "C", "C", "C", "C", "C", "Si", "Si", "Si", "Si", "Si", "Si", "Si", "C", "C", "C", "C", "C", "C", "C", "Si", "Si", "Si", "Si", "Si", "Si", "Zr", "Ni", "Ni", "Ni", "Ni", "Zr", "Zr", "Zr", "Ni", "Ni", "Ni", "Zr", "Zr", "Zr", "Zr", "Ni", "Ni", "Ni", "Ni", "Zr", "Zr", "Zr", "Zr", "Ni", "Ni", "Ni", "Ni", "Zr", "Zr", "Zr", "Zr", "Ni", "Ni", "Ni", "Ni"], "cartesian_positions_angstrom": [[-2.375, 4.849, -15.146], [-5.525, 2.412, -14.978], [2.109, 3.144, -14.57], [4.925, 5.669, -14.509], [0.122, 5.182, -14.44], [-2.759, 2.311, -14.209], [-6.664, 3.519, -12.811], [-0.35, 3.294, -12.711], [1.794, 6.054, -12.594], [-3.725, 3.884, -12.487], [-1.476, 6.346, -12.488], [3.55, 3.964, -12.414], [1.897, 2.682, -12.324], [-1.528, 0.9, -11.96], [1.628, 2.653, -10.454], [0.015, 5.29, -10.432], [0.037, 0.123, -10.392], [-1.619, 2.645, -10.374], [-4.674, 2.619, -10.367], [-3.092, 5.404, -10.351], [3.159, 5.248, -10.345], [0.005, 3.502, -9.857], [-1.504, 6.268, -9.832], [1.571, 6.158, -9.812], [-3.124, 3.576, -9.79], [-6.135, 3.586, -9.716], [-1.536, 0.895, -9.695], [3.07, 3.541, -9.652], [-0.0, 3.538, -7.914], [-1.527, 6.235, -7.904], [1.547, 6.202, -7.89], [-3.098, 3.562, -7.882], [-6.146, 3.566, -7.844], [-1.533, 0.893, -7.835], [3.073, 3.549, -7.806], [-1.537, 4.446, -7.304], [0.01, 7.102, -7.274], [-3.082, 1.782, -7.264], [1.52, 4.438, -7.255], [0.001, 1.786, -7.244], [4.626, 4.44, -7.244], [-4.612, 4.438, -7.22], [-0.0, 1.783, -5.346], [1.529, 4.443, -5.351], [-4.611, 4.438, -5.334], [4.62, 4.441, -5.346], [-3.08, 1.78, -5.354], [-1.536, 4.443, -5.372], [0.002, 7.101, -5.36], [-6.154, 3.549, -4.724], [3.074, 3.556, -4.724], [-3.069, 3.554, -4.726], [-1.534, 6.213, -4.729], [-1.54, 0.891, -4.726], [-0.005, 3.556, -4.725], [1.537, 6.218, -4.726], [-6.152, 3.552, -2.832], [3.076, 3.552, -2.832], [-3.076, 3.552, -2.832], [-1.538, 6.215, -2.832], [-1.538, 0.888, -2.832], [0.0, 3.552, -2.832], [1.538, 6.215, -2.832], [-4.614, 2.664, -2.209], [-3.076, 5.327, -2.209], [-1.538, 2.664, -2.209], [0.0, 5.327, -2.209], [0.0, 0.0, -2.209], [1.538, 2.664, -2.209], [3.076, 5.327, -2.209], [-4.614, 2.664, -0.315], [-3.076, 5.327, -0.315], [-1.538, 2.664, -0.315], [0.0, 5.327, -0.315], [0.0, 0.0, -0.315], [1.538, 2.664, -0.315], [3.076, 5.327, -0.315], [-6.152, 3.552, 0.315], [3.076, 3.552, 0.315], [-3.076, 3.552, 0.315], [-1.538, 6.215, 0.315], [-1.538, 0.888, 0.315], [0.0, 3.552, 0.315], [1.538, 6.215, 0.315], [-6.152, 3.552, 2.203], [3.076, 3.552, 2.203], [-3.076, 3.552, 2.203], [-1.538, 6.215, 2.203], [-1.538, 0.888, 2.203], [0.0, 3.552, 2.203], [1.538, 6.215, 2.203], [0.0, 1.776, 2.826], [1.538, 4.44, 2.826], [-4.614, 4.44, 2.826], [4.614, 4.44, 2.826], [-3.076, 1.776, 2.826], [-1.538, 4.44, 2.826], [0.0, 7.103, 2.826], [-0.002, 1.773, 4.709], [1.546, 4.434, 4.726], [-4.61, 4.446, 4.726], [4.608, 4.432, 4.723], [-3.083, 1.783, 4.725], [-1.538, 4.434, 4.729], [0.001, 7.105, 4.723], [-6.148, 3.56, 5.327], [3.081, 3.549, 5.384], [-3.081, 3.555, 5.391], [-1.54, 6.21, 5.355], [-1.553, 0.884, 5.334], [0.007, 3.546, 5.335], [1.539, 6.212, 5.362], [-1.559, 0.874, 7.21], [0.052, 3.521, 7.217], [-6.148, 3.609, 7.21], [-1.534, 6.218, 7.24], [1.533, 6.209, 7.254], [-3.088, 3.544, 7.307], [3.05, 3.529, 7.309], [-0.001, 0.026, 7.756], [-1.513, 2.648, 7.807], [-0.006, 5.299, 7.835], [-4.664, 2.652, 7.872], [3.071, 5.316, 7.902], [-3.057, 5.338, 7.931], [1.539, 2.668, 7.933], [0.209, 0.35, 9.573], [-1.141, 2.572, 9.631], [0.022, 5.07, 9.696], [-5.13, 2.67, 9.752], [2.929, 5.249, 9.816], [-2.916, 5.423, 9.83], [1.509, 2.756, 10.522], [-3.06, 2.086, 10.646], [-1.164, 6.562, 10.933], [-4.13, 4.028, 11.211], [3.793, 3.785, 11.599], [-1.273, 0.741, 11.739], [-1.49, 4.095, 11.909], [1.322, 6.152, 11.929], [-6.324, 3.178, 12.296], [-2.781, 2.198, 13.355], [0.512, 4.557, 13.693], [-4.418, 4.295, 13.706], [-1.401, 6.686, 13.853], [-0.009, 2.116, 14.185], [3.055, 4.906, 14.241], [-1.835, 4.205, 14.647], [1.146, 7.006, 14.505], [1.945, 3.005, 15.701], [5.093, 5.564, 15.772], [-2.907, 2.335, 16.075], [0.204, 5.048, 16.19], [-3.195, 5.73, 16.541], [-6.195, 3.144, 16.525], [-0.359, 2.52, 16.852], [2.787, 5.155, 16.932], [-4.192, 3.856, 18.119], [-1.126, 6.532, 18.039], [-1.328, 0.622, 18.438], [1.677, 3.247, 18.485], [-1.656, 3.973, 18.85], [1.493, 6.67, 18.812], [-6.475, 3.376, 19.286], [-3.457, 6.12, 19.2], [-2.698, 2.145, 20.41], [0.488, 4.706, 20.407]]}, "structure_relaxed_in_r2scan": {"lattice_angstrom": [[6.152, 5.327, 0.0], [-7.689, 2.664, 0.0], [0.967, 1.917, 35.786]], "species": ["Zr", "Zr", "Zr", "Zr", "Ni", "Ni", "Ni", "Zr", "Zr", "Zr", "Zr", "Ni", "C", "Ni", "Si", "Si", "Si", "Si", "Si", "Si", "Si", "C", "C", "C", "C", "C", "C", "C", "Si", "Si", "Si", "Si", "Si", "Si", "Si", "C", "C", "C", "C", "C", "C", "C", "Si", "Si", "Si", "Si", "Si", "Si", "Si", "C", "C", "C", "C", "C", "C", "C", "Si", "Si", "Si", "Si", "Si", "Si", "Si", "C", "C", "C", "C", "C", "C", "C", "Si", "Si", "Si", "Si", "Si", "Si", "Si", "C", "C", "C", "C", "C", "C", "C", "Si", "Si", "Si", "Si", "Si", "Si", "Si", "C", "C", "C", "C", "C", "C", "C", "Si", "Si", "Si", "Si", "Si", "Si", "Si", "C", "C", "C", "C", "C", "C", "C", "Si", "Si", "Si", "Si", "Si", "Si", "Si", "C", "C", "C", "C", "C", "C", "C", "Si", "Si", "Si", "Si", "Si", "Si", "Zr", "Ni", "Ni", "Ni", "Ni", "Zr", "Zr", "Zr", "Ni", "Ni", "Ni", "Zr", "Zr", "Zr", "Zr", "Ni", "Ni", "Ni", "Ni", "Zr", "Zr", "Zr", "Zr", "Ni", "Ni", "Ni", "Ni", "Zr", "Zr", "Zr", "Zr", "Ni", "Ni", "Ni", "Ni"], "cartesian_positions_angstrom": [[-2.396, 4.765, -15.124], [-5.477, 2.39, -14.997], [2.056, 3.099, -14.571], [4.977, 5.677, -14.487], [0.129, 5.165, -14.499], [-2.775, 2.286, -14.212], [-6.632, 3.426, -12.777], [-0.368, 3.266, -12.758], [1.759, 6.064, -12.623], [-3.715, 3.871, -12.449], [-1.476, 6.341, -12.506], [3.53, 3.999, -12.504], [1.896, 2.627, -12.331], [-1.546, 0.907, -11.985], [1.624, 2.652, -10.462], [-0.002, 5.279, -10.444], [0.038, 0.125, -10.407], [-1.619, 2.662, -10.396], [-4.683, 2.606, -10.356], [-3.094, 5.416, -10.367], [3.153, 5.25, -10.368], [0.004, 3.505, -9.836], [-1.51, 6.27, -9.828], [1.561, 6.152, -9.811], [-3.132, 3.578, -9.788], [-6.134, 3.585, -9.711], [-1.541, 0.898, -9.703], [3.068, 3.545, -9.659], [0.001, 3.538, -7.908], [-1.53, 6.236, -7.904], [1.547, 6.198, -7.887], [-3.099, 3.567, -7.885], [-6.148, 3.568, -7.846], [-1.536, 0.893, -7.843], [3.072, 3.553, -7.816], [-1.537, 4.446, -7.296], [0.01, 7.103, -7.27], [-3.083, 1.784, -7.262], [1.523, 4.439, -7.244], [-0.002, 1.783, -7.238], [4.624, 4.443, -7.24], [-4.614, 4.443, -7.217], [-0.0, 1.784, -5.346], [1.53, 4.443, -5.349], [-4.611, 4.44, -5.337], [4.621, 4.442, -5.347], [-3.08, 1.78, -5.356], [-1.536, 4.443, -5.371], [0.003, 7.102, -5.36], [-6.153, 3.551, -4.724], [3.075, 3.557, -4.723], [-3.07, 3.554, -4.727], [-1.534, 6.214, -4.729], [-1.539, 0.892, -4.725], [-0.004, 3.556, -4.724], [1.538, 6.218, -4.725], [-6.152, 3.552, -2.832], [3.076, 3.552, -2.832], [-3.076, 3.552, -2.832], [-1.538, 6.215, -2.832], [-1.538, 0.888, -2.832], [0.0, 3.552, -2.832], [1.538, 6.215, -2.832], [-4.614, 2.664, -2.209], [-3.076, 5.327, -2.209], [-1.538, 2.664, -2.209], [0.0, 5.327, -2.209], [0.0, 0.0, -2.209], [1.538, 2.664, -2.209], [3.076, 5.327, -2.209], [-4.614, 2.664, -0.315], [-3.076, 5.327, -0.315], [-1.538, 2.664, -0.315], [0.0, 5.327, -0.315], [0.0, 0.0, -0.315], [1.538, 2.664, -0.315], [3.076, 5.327, -0.315], [-6.152, 3.552, 0.315], [3.076, 3.552, 0.315], [-3.076, 3.552, 0.315], [-1.538, 6.215, 0.315], [-1.538, 0.888, 0.315], [0.0, 3.552, 0.315], [1.538, 6.215, 0.315], [-6.152, 3.552, 2.203], [3.076, 3.552, 2.203], [-3.076, 3.552, 2.203], [-1.538, 6.215, 2.203], [-1.538, 0.888, 2.203], [0.0, 3.552, 2.203], [1.538, 6.215, 2.203], [0.0, 1.776, 2.826], [1.538, 4.44, 2.826], [-4.614, 4.44, 2.826], [4.614, 4.44, 2.826], [-3.076, 1.776, 2.826], [-1.538, 4.44, 2.826], [0.0, 7.103, 2.826], [-0.0, 1.773, 4.712], [1.552, 4.432, 4.724], [-4.605, 4.443, 4.725], [4.614, 4.431, 4.726], [-3.078, 1.778, 4.726], [-1.534, 4.434, 4.729], [0.003, 7.102, 4.725], [-6.146, 3.56, 5.319], [3.088, 3.545, 5.376], [-3.073, 3.552, 5.382], [-1.535, 6.208, 5.359], [-1.547, 0.881, 5.337], [0.012, 3.547, 5.33], [1.542, 6.209, 5.356], [-1.549, 0.871, 7.22], [0.054, 3.525, 7.213], [-6.148, 3.602, 7.196], [-1.528, 6.213, 7.253], [1.539, 6.204, 7.249], [-3.073, 3.542, 7.297], [3.058, 3.529, 7.301], [0.009, 0.018, 7.771], [-1.499, 2.647, 7.816], [0.003, 5.298, 7.848], [-4.652, 2.656, 7.842], [3.073, 5.31, 7.899], [-3.054, 5.328, 7.936], [1.542, 2.666, 7.916], [0.253, 0.346, 9.586], [-1.123, 2.546, 9.636], [0.038, 5.094, 9.711], [-5.079, 2.736, 9.69], [2.923, 5.231, 9.803], [-2.935, 5.338, 9.83], [1.536, 2.718, 10.5], [-3.053, 2.054, 10.587], [-1.194, 6.569, 10.951], [-4.099, 3.97, 11.26], [3.824, 3.769, 11.53], [-1.297, 0.697, 11.738], [-1.48, 4.068, 11.888], [1.289, 6.246, 11.923], [-6.387, 3.224, 12.379], [-2.805, 2.224, 13.359], [0.5, 4.582, 13.66], [-4.431, 4.334, 13.716], [-1.434, 6.671, 13.836], [-0.048, 2.118, 14.178], [3.037, 4.958, 14.25], [-1.819, 4.214, 14.659], [1.116, 7.047, 14.488], [1.911, 3.034, 15.705], [5.065, 5.58, 15.776], [-2.961, 2.333, 16.076], [0.213, 5.093, 16.172], [-3.212, 5.76, 16.538], [-6.23, 3.169, 16.506], [-0.418, 2.568, 16.814], [2.799, 5.14, 16.978], [-4.25, 3.886, 18.064], [-1.123, 6.522, 18.065], [-1.289, 0.666, 18.437], [1.585, 3.236, 18.463], [-1.712, 3.97, 18.81], [1.526, 6.704, 18.803], [-6.467, 3.348, 19.337], [-3.533, 6.174, 19.144], [-2.705, 2.156, 20.42], [0.401, 4.751, 20.32]]}}, {"contact_face": "(111)", "contact_strains_percent": [6.1, 0.6], "area_angstrom2": 57.4, "formula": "C56Ni24Si62Zr24", "electron_barrier_eV": 1.64, "hole_barrier_eV": 1.5, "interface_energy_J_per_m2": 1.12, "rough_electron_barrier_at_the_opposite_face_eV": 1.05, "k_mesh": [6, 4, 1], "largest_force_eV_per_angstrom": 0.046, "relaxation_settled": true, "thickest_mixed_layer_angstrom": 0.0, "contact_atoms": 48, "contact_atoms_over_3.6_angstrom_from_the_semiconductors": 32, "structure_from_the_learned_potential": {"lattice_angstrom": [[4.614, 2.664, 0.0], [-7.689, 7.991, 0.0], [2.528, -4.477, 35.911]], "species": ["Ni", "Zr", "Ni", "Zr", "Zr", "Ni", "Zr", "Ni", "Ni", "Zr", "Zr", "Ni", "Zr", "Zr", "Ni", "Ni", "Si", "Si", "Si", "Si", "Si", "Si", "Si", "C", "C", "C", "C", "C", "C", "C", "Si", "Si", "Si", "Si", "Si", "Si", "Si", "C", "C", "C", "C", "C", "C", "C", "Si", "Si", "Si", "Si", "Si", "Si", "Si", "C", "C", "C", "C", "C", "C", "C", "Si", "Si", "Si", "Si", "Si", "Si", "Si", "C", "C", "C", "C", "C", "C", "C", "Si", "Si", "Si", "Si", "Si", "Si", "Si", "C", "C", "C", "C", "C", "C", "C", "Si", "Si", "Si", "Si", "Si", "Si", "Si", "C", "C", "C", "C", "C", "C", "C", "Si", "Si", "Si", "Si", "Si", "Si", "Si", "C", "C", "C", "C", "C", "C", "C", "Si", "Si", "Si", "Si", "Si", "Si", "Si", "C", "C", "C", "C", "C", "C", "C", "Si", "Si", "Si", "Si", "Si", "Si", "Zr", "Ni", "Ni", "Ni", "Zr", "Ni", "Zr", "Zr", "Ni", "Ni", "Zr", "Zr", "Zr", "Zr", "Ni", "Ni", "Ni", "Ni", "Zr", "Zr", "Zr", "Zr", "Ni", "Ni", "Ni", "Ni", "Zr", "Zr", "Zr", "Zr", "Ni", "Ni"], "cartesian_positions_angstrom": [[-4.594, 5.837, -15.357], [1.474, 3.753, -15.291], [-0.517, 1.953, -15.062], [-2.487, 7.574, -15.149], [-6.112, 8.169, -14.637], [3.509, 2.008, -14.646], [-2.392, 4.274, -14.588], [-0.243, 6.07, -14.33], [1.529, 2.303, -12.944], [-4.767, 5.745, -12.769], [3.442, 3.839, -12.661], [-2.175, 6.188, -12.566], [-0.132, 4.109, -12.549], [-3.336, 8.811, -12.481], [-2.994, 3.656, -12.051], [-6.124, 8.138, -12.017], [1.536, 2.624, -10.571], [-2.999, 5.36, -10.41], [-1.578, 7.934, -10.4], [-1.547, 2.75, -10.382], [-3.085, 10.628, -10.353], [-4.683, 7.889, -10.308], [0.051, 5.48, -10.3], [3.061, 3.576, -9.867], [0.04, 3.612, -9.848], [-3.133, 8.833, -9.79], [-4.614, 6.133, -9.76], [1.514, 0.892, -9.754], [-3.026, 3.619, -9.668], [-1.528, 6.232, -9.662], [3.068, 3.564, -7.925], [0.016, 3.575, -7.913], [-3.093, 8.865, -7.88], [-6.16, 8.882, -7.876], [-4.616, 6.185, -7.859], [-3.057, 3.574, -7.815], [-1.536, 6.219, -7.804], [-0.01, 1.79, -7.295], [3.07, 1.789, -7.283], [-6.161, 7.095, -7.278], [1.547, 4.442, -7.268], [-3.093, 7.101, -7.241], [-1.512, 4.44, -7.227], [0.006, 7.1, -7.21], [-0.004, 1.781, -5.372], [-6.156, 7.103, -5.362], [-4.615, 9.774, -5.366], [0.002, 7.106, -5.327], [-3.084, 7.107, -5.343], [1.542, 4.436, -5.358], [-1.525, 4.438, -5.336], [1.535, 0.891, -4.741], [-4.62, 6.22, -4.717], [-3.08, 8.884, -4.728], [-3.07, 3.548, -4.72], [-1.542, 6.217, -4.717], [3.079, 3.554, -4.732], [0.009, 3.549, -4.723], [1.538, 0.888, -2.832], [-4.614, 6.215, -2.832], [-3.076, 8.879, -2.832], [-3.076, 3.552, -2.832], [-1.538, 6.215, -2.832], [3.076, 3.552, -2.832], [0.0, 3.552, -2.832], [-4.614, 7.991, -2.209], [-3.076, 5.327, -2.209], [-1.538, 7.991, -2.209], [-1.538, 2.664, -2.209], [0.0, 5.327, -2.209], [0.0, 0.0, -2.209], [1.538, 2.664, -2.209], [-4.614, 7.991, -0.315], [-3.076, 5.327, -0.315], [-1.538, 7.991, -0.315], [-1.538, 2.664, -0.315], [0.0, 5.327, -0.315], [0.0, 0.0, -0.315], [1.538, 2.664, -0.315], [1.538, 0.888, 0.315], [-4.614, 6.215, 0.315], [-3.076, 8.879, 0.315], [-3.076, 3.552, 0.315], [-1.538, 6.215, 0.315], [3.076, 3.552, 0.315], [0.0, 3.552, 0.315], [1.538, 0.888, 2.203], [-4.614, 6.215, 2.203], [-3.076, 8.879, 2.203], [-3.076, 3.552, 2.203], [-1.538, 6.215, 2.203], [3.076, 3.552, 2.203], [0.0, 3.552, 2.203], [0.0, 1.776, 2.826], [-6.152, 7.103, 2.826], [-4.614, 9.767, 2.826], [0.0, 7.103, 2.826], [-3.076, 7.103, 2.826], [1.538, 4.44, 2.826], [-1.538, 4.44, 2.826], [0.001, 1.766, 4.716], [-6.166, 7.108, 4.724], [-4.619, 9.762, 4.736], [0.0, 7.101, 4.714], [-3.074, 7.111, 4.727], [1.551, 4.438, 4.716], [-1.536, 4.442, 4.717], [1.526, 0.886, 5.376], [-4.621, 6.216, 5.32], [-3.081, 8.881, 5.386], [-3.074, 3.552, 5.355], [-1.532, 6.214, 5.368], [3.082, 3.548, 5.366], [0.009, 3.55, 5.321], [0.029, 3.548, 7.18], [-4.638, 6.218, 7.182], [-3.073, 3.554, 7.242], [-1.532, 6.207, 7.264], [3.116, 3.53, 7.268], [1.493, 0.868, 7.289], [-3.094, 8.906, 7.307], [-1.509, 2.677, 7.81], [-3.101, 5.344, 7.819], [-4.645, 7.972, 7.841], [-1.544, 7.985, 7.859], [1.548, 2.674, 7.856], [0.024, 5.293, 7.862], [-0.011, 0.0, 7.986], [-1.285, 2.808, 9.649], [-3.405, 5.535, 9.664], [-4.712, 7.739, 9.717], [0.08, 4.944, 9.734], [-1.295, 8.056, 9.744], [1.575, 2.766, 9.748], [-0.09, 0.079, 10.396], [-1.883, 4.621, 11.019], [2.022, 4.669, 11.185], [-5.269, 9.308, 11.222], [0.101, 6.665, 11.684], [-5.896, 6.745, 11.633], [-3.105, 7.318, 11.805], [0.082, 3.052, 11.991], [-3.389, 9.468, 13.171], [0.851, 5.271, 13.64], [-5.983, 8.504, 13.644], [-2.023, 4.729, 13.691], [2.879, 3.653, 13.846], [-1.026, 7.973, 14.175], [-3.594, 6.999, 14.352], [0.314, 2.862, 14.435], [-1.898, 3.076, 15.733], [-5.594, 7.222, 16.016], [-3.655, 9.072, 15.925], [0.132, 4.958, 16.053], [-3.446, 5.503, 16.541], [0.368, 1.47, 16.538], [2.353, 3.276, 16.485], [-1.481, 7.338, 16.617], [0.443, 3.591, 18.283], [-3.621, 7.602, 18.103], [-6.16, 6.66, 18.49], [-2.18, 2.767, 18.314], [-1.13, 6.005, 18.844], [2.611, 1.925, 18.876], [-0.0, 1.072, 19.032], [-3.724, 5.127, 19.066]]}, "structure_relaxed_in_r2scan": {"lattice_angstrom": [[4.614, 2.664, 0.0], [-7.689, 7.991, 0.0], [2.501, -4.622, 35.897]], "species": ["Ni", "Zr", "Ni", "Zr", "Zr", "Ni", "Zr", "Ni", "Ni", "Zr", "Zr", "Ni", "Zr", "Zr", "Ni", "Ni", "Si", "Si", "Si", "Si", "Si", "Si", "Si", "C", "C", "C", "C", "C", "C", "C", "Si", "Si", "Si", "Si", "Si", "Si", "Si", "C", "C", "C", "C", "C", "C", "C", "Si", "Si", "Si", "Si", "Si", "Si", "Si", "C", "C", "C", "C", "C", "C", "C", "Si", "Si", "Si", "Si", "Si", "Si", "Si", "C", "C", "C", "C", "C", "C", "C", "Si", "Si", "Si", "Si", "Si", "Si", "Si", "C", "C", "C", "C", "C", "C", "C", "Si", "Si", "Si", "Si", "Si", "Si", "Si", "C", "C", "C", "C", "C", "C", "C", "Si", "Si", "Si", "Si", "Si", "Si", "Si", "C", "C", "C", "C", "C", "C", "C", "Si", "Si", "Si", "Si", "Si", "Si", "Si", "C", "C", "C", "C", "C", "C", "C", "Si", "Si", "Si", "Si", "Si", "Si", "Zr", "Ni", "Ni", "Ni", "Zr", "Ni", "Zr", "Zr", "Ni", "Ni", "Zr", "Zr", "Zr", "Zr", "Ni", "Ni", "Ni", "Ni", "Zr", "Zr", "Zr", "Zr", "Ni", "Ni", "Ni", "Ni", "Zr", "Zr", "Zr", "Zr", "Ni", "Ni"], "cartesian_positions_angstrom": [[-4.595, 5.809, -15.387], [1.464, 3.751, -15.25], [-0.514, 1.941, -15.062], [-2.48, 7.555, -15.122], [-6.125, 8.117, -14.652], [3.498, 2.016, -14.686], [-2.395, 4.248, -14.62], [-0.274, 6.008, -14.408], [1.502, 2.251, -12.948], [-4.793, 5.657, -12.824], [3.423, 3.784, -12.683], [-2.184, 6.066, -12.624], [-0.176, 4.07, -12.554], [-3.337, 8.774, -12.518], [-2.997, 3.631, -12.118], [-6.1, 8.051, -12.079], [1.537, 2.631, -10.581], [-3.006, 5.364, -10.427], [-1.563, 7.954, -10.411], [-1.562, 2.748, -10.392], [-3.068, 10.613, -10.372], [-4.687, 7.886, -10.317], [0.05, 5.491, -10.326], [3.071, 3.573, -9.873], [0.029, 3.617, -9.858], [-3.13, 8.831, -9.79], [-4.61, 6.148, -9.732], [1.515, 0.898, -9.75], [-3.033, 3.622, -9.661], [-1.526, 6.241, -9.674], [3.074, 3.566, -7.928], [0.01, 3.581, -7.92], [-3.092, 8.863, -7.88], [-6.16, 8.887, -7.874], [-4.612, 6.186, -7.851], [-3.06, 3.578, -7.812], [-1.536, 6.223, -7.82], [-0.008, 1.796, -7.29], [3.073, 1.79, -7.278], [-6.16, 7.098, -7.269], [1.548, 4.444, -7.269], [-3.087, 7.102, -7.23], [-1.515, 4.446, -7.224], [0.003, 7.1, -7.2], [-0.005, 1.784, -5.372], [-6.156, 7.103, -5.36], [-4.614, 9.775, -5.367], [0.001, 7.106, -5.326], [-3.081, 7.107, -5.34], [1.542, 4.435, -5.36], [-1.526, 4.44, -5.339], [1.535, 0.893, -4.74], [-4.618, 6.22, -4.715], [-3.08, 8.885, -4.725], [-3.07, 3.549, -4.72], [-1.54, 6.217, -4.713], [3.079, 3.554, -4.732], [0.008, 3.551, -4.723], [1.538, 0.888, -2.832], [-4.614, 6.215, -2.832], [-3.076, 8.879, -2.832], [-3.076, 3.552, -2.832], [-1.538, 6.215, -2.832], [3.076, 3.552, -2.832], [0.0, 3.552, -2.832], [-4.614, 7.991, -2.209], [-3.076, 5.327, -2.209], [-1.538, 7.991, -2.209], [-1.538, 2.664, -2.209], [0.0, 5.327, -2.209], [0.0, 0.0, -2.209], [1.538, 2.664, -2.209], [-4.614, 7.991, -0.315], [-3.076, 5.327, -0.315], [-1.538, 7.991, -0.315], [-1.538, 2.664, -0.315], [0.0, 5.327, -0.315], [0.0, 0.0, -0.315], [1.538, 2.664, -0.315], [1.538, 0.888, 0.315], [-4.614, 6.215, 0.315], [-3.076, 8.879, 0.315], [-3.076, 3.552, 0.315], [-1.538, 6.215, 0.315], [3.076, 3.552, 0.315], [0.0, 3.552, 0.315], [1.538, 0.888, 2.203], [-4.614, 6.215, 2.203], [-3.076, 8.879, 2.203], [-3.076, 3.552, 2.203], [-1.538, 6.215, 2.203], [3.076, 3.552, 2.203], [0.0, 3.552, 2.203], [0.0, 1.776, 2.826], [-6.152, 7.103, 2.826], [-4.614, 9.767, 2.826], [0.0, 7.103, 2.826], [-3.076, 7.103, 2.826], [1.538, 4.44, 2.826], [-1.538, 4.44, 2.826], [0.003, 1.769, 4.718], [-6.165, 7.112, 4.724], [-4.615, 9.766, 4.739], [0.001, 7.104, 4.717], [-3.071, 7.114, 4.73], [1.551, 4.442, 4.72], [-1.536, 4.444, 4.72], [1.531, 0.891, 5.371], [-4.62, 6.221, 5.314], [-3.078, 8.884, 5.382], [-3.074, 3.556, 5.357], [-1.529, 6.216, 5.366], [3.082, 3.554, 5.364], [0.008, 3.553, 5.315], [0.028, 3.553, 7.175], [-4.632, 6.229, 7.175], [-3.071, 3.563, 7.25], [-1.53, 6.216, 7.268], [3.116, 3.541, 7.273], [1.503, 0.876, 7.287], [-3.085, 8.913, 7.308], [-1.507, 2.69, 7.82], [-3.103, 5.357, 7.824], [-4.635, 7.978, 7.844], [-1.528, 7.998, 7.861], [1.547, 2.683, 7.843], [0.026, 5.291, 7.867], [-0.006, 0.01, 7.983], [-1.293, 2.822, 9.66], [-3.41, 5.544, 9.66], [-4.68, 7.788, 9.714], [0.067, 4.97, 9.741], [-1.303, 8.072, 9.745], [1.53, 2.749, 9.722], [-0.095, 0.049, 10.422], [-1.873, 4.67, 11.027], [2.01, 4.654, 11.179], [-5.273, 9.344, 11.216], [0.111, 6.682, 11.674], [-5.888, 6.804, 11.649], [-3.074, 7.335, 11.78], [0.086, 3.05, 11.98], [-3.385, 9.504, 13.2], [0.802, 5.3, 13.652], [-5.957, 8.535, 13.645], [-2.02, 4.776, 13.69], [2.837, 3.696, 13.864], [-1.038, 8.007, 14.127], [-3.606, 7.021, 14.343], [0.281, 2.863, 14.421], [-1.922, 3.073, 15.742], [-5.598, 7.201, 16.019], [-3.649, 9.048, 15.937], [0.136, 4.888, 16.068], [-3.489, 5.437, 16.531], [0.368, 1.449, 16.506], [2.366, 3.239, 16.489], [-1.523, 7.293, 16.558], [0.466, 3.532, 18.307], [-3.606, 7.532, 18.114], [-6.157, 6.59, 18.482], [-2.16, 2.713, 18.319], [-1.147, 5.964, 18.809], [2.6, 1.831, 18.838], [-0.015, 0.976, 18.994], [-3.711, 5.045, 19.075]]}}, {"contact_face": "(001)", "contact_strains_percent": [5.2, -4.9], "area_angstrom2": 65.5, "formula": "C68Ni33Si71Zr33", "electron_barrier_eV": 1.67, "hole_barrier_eV": 1.46, "interface_energy_J_per_m2": 1.31, "rough_electron_barrier_at_the_opposite_face_eV": 1.29, "k_mesh": [6, 2, 1], "largest_force_eV_per_angstrom": 0.113, "relaxation_settled": true, "thickest_mixed_layer_angstrom": 2.1, "contact_atoms": 66, "contact_atoms_over_3.6_angstrom_from_the_semiconductors": 35, "structure_from_the_learned_potential": {"lattice_angstrom": [[4.614, 2.664, 0.0], [-6.152, 10.655, 0.0], [2.36, -2.947, 38.793]], "species": ["Zr", "Zr", "Ni", "Ni", "Ni", "Ni", "Zr", "Zr", "C", "C", "Zr", "Zr", "Zr", "Ni", "Ni", "Ni", "Zr", "C", "C", "Ni", "Si", "Si", "Si", "Si", "Si", "Si", "Si", "Si", "C", "C", "C", "C", "C", "C", "C", "C", "Si", "Si", "Si", "Si", "Si", "Si", "Si", "Si", "C", "C", "C", "C", "C", "C", "C", "C", "Si", "Si", "Si", "Si", "Si", "Si", "Si", "Si", "C", "C", "C", "C", "C", "C", "C", "C", "Si", "Si", "Si", "Si", "Si", "Si", "Si", "Si", "C", "C", "C", "C", "C", "C", "C", "C", "Si", "Si", "Si", "Si", "Si", "Si", "Si", "Si", "C", "C", "C", "C", "C", "C", "C", "C", "Si", "Si", "Si", "Si", "Si", "Si", "Si", "Si", "C", "C", "C", "C", "C", "C", "C", "C", "Si", "Si", "Si", "Si", "Si", "Si", "Si", "Si", "C", "C", "C", "C", "C", "C", "C", "C", "Si", "Si", "Si", "Si", "Si", "Si", "Si", "Si", "C", "C", "C", "C", "C", "C", "C", "C", "Si", "Zr", "Si", "Si", "Si", "Ni", "Si", "Zr", "Si", "Si", "Ni", "Ni", "Ni", "Zr", "Ni", "Zr", "Zr", "Ni", "Zr", "Ni", "Zr", "Ni", "Zr", "Zr", "Ni", "Ni", "Ni", "Ni", "Ni", "Zr", "Zr", "Zr", "Zr", "Zr", "Zr", "Zr", "Zr", "Ni", "Ni", "Ni", "Ni", "Ni", "Ni", "Ni", "Ni", "Zr", "Zr", "Zr", "Zr", "Zr", "Zr", "Zr", "Zr", "Ni", "Ni", "Ni", "Ni"], "cartesian_positions_angstrom": [[3.651, 3.284, -12.614], [-4.192, 9.338, -12.341], [1.135, 8.155, -12.268], [1.678, 1.314, -12.286], [-1.412, 9.965, -12.23], [-0.491, 3.215, -12.211], [-1.458, 7.372, -12.182], [1.258, 5.453, -12.076], [1.451, 3.176, -11.786], [-5.473, 10.601, -11.064], [-2.543, 11.817, -10.372], [0.534, 9.816, -10.274], [-1.456, 4.651, -10.178], [2.279, 3.969, -10.12], [-2.146, 8.86, -10.048], [0.107, 7.243, -10.025], [0.295, 1.863, -9.999], [1.451, 5.854, -9.834], [-1.782, 6.868, -9.805], [-4.563, 9.848, -9.46], [3.024, 3.545, -7.987], [1.486, 6.148, -7.95], [-1.611, 6.346, -7.916], [-3.046, 8.896, -7.88], [0.022, 3.603, -7.899], [-4.531, 11.541, -7.842], [-1.451, 11.488, -7.865], [-0.038, 8.807, -7.826], [-1.595, 4.488, -7.392], [0.007, 1.782, -7.335], [-3.003, 12.434, -7.278], [-3.138, 7.128, -7.224], [-1.53, 9.741, -7.18], [-0.019, 7.053, -7.222], [-4.579, 9.779, -7.215], [1.547, 4.44, -7.201], [-3.05, 12.438, -5.36], [0.002, 1.782, -5.396], [-1.537, 9.76, -5.306], [-4.604, 9.774, -5.331], [-0.004, 7.088, -5.334], [-3.098, 7.108, -5.334], [1.543, 4.44, -5.34], [-1.554, 4.454, -5.406], [-1.528, 11.546, -4.717], [1.545, 0.903, -4.743], [-0.003, 8.866, -4.707], [-3.081, 8.879, -4.705], [1.545, 6.22, -4.732], [-1.551, 6.211, -4.736], [3.09, 3.554, -4.734], [-0.014, 3.557, -4.755], [-1.538, 11.543, -2.832], [1.538, 0.888, -2.832], [0.0, 8.879, -2.832], [-3.076, 8.879, -2.832], [1.538, 6.215, -2.832], [-1.538, 6.215, -2.832], [3.076, 3.552, -2.832], [0.0, 3.552, -2.832], [0.0, 10.655, -2.209], [-3.076, 10.655, -2.209], [-3.076, 5.327, -2.209], [-1.538, 7.991, -2.209], [-1.538, 2.664, -2.209], [0.0, 5.327, -2.209], [0.0, 0.0, -2.209], [1.538, 2.664, -2.209], [0.0, 10.655, -0.315], [-3.076, 10.655, -0.315], [-3.076, 5.327, -0.315], [-1.538, 7.991, -0.315], [-1.538, 2.664, -0.315], [0.0, 5.327, -0.315], [0.0, 0.0, -0.315], [1.538, 2.664, -0.315], [-1.538, 11.543, 0.315], [1.538, 0.888, 0.315], [0.0, 8.879, 0.315], [-3.076, 8.879, 0.315], [1.538, 6.215, 0.315], [-1.538, 6.215, 0.315], [3.076, 3.552, 0.315], [0.0, 3.552, 0.315], [-1.538, 11.543, 2.203], [1.538, 0.888, 2.203], [0.0, 8.879, 2.203], [-3.076, 8.879, 2.203], [1.538, 6.215, 2.203], [-1.538, 6.215, 2.203], [3.076, 3.552, 2.203], [0.0, 3.552, 2.203], [-3.076, 12.431, 2.826], [0.0, 1.776, 2.826], [-1.538, 9.767, 2.826], [-4.614, 9.767, 2.826], [0.0, 7.103, 2.826], [-3.076, 7.103, 2.826], [1.538, 4.44, 2.826], [-1.538, 4.44, 2.826], [-3.072, 12.428, 4.719], [0.004, 1.776, 4.72], [-1.539, 9.764, 4.727], [-4.612, 9.763, 4.726], [-0.005, 7.104, 4.723], [-3.079, 7.102, 4.726], [1.537, 4.443, 4.717], [-1.538, 4.442, 4.722], [-1.538, 11.539, 5.36], [1.544, 0.886, 5.351], [-0.003, 8.875, 5.363], [-3.075, 8.875, 5.364], [1.534, 6.22, 5.349], [-1.543, 6.216, 5.36], [3.075, 3.552, 5.34], [0.003, 3.552, 5.35], [3.068, 3.554, 7.217], [1.527, 6.226, 7.234], [0.005, 3.553, 7.236], [-4.597, 11.538, 7.238], [-0.0, 8.867, 7.258], [-1.545, 6.217, 7.253], [-3.069, 8.87, 7.259], [-1.54, 11.531, 7.254], [-0.002, 0.015, 7.831], [3.066, 5.33, 7.834], [-0.003, 5.331, 7.857], [-4.609, 7.978, 7.871], [1.545, 2.655, 7.866], [-3.074, 10.636, 7.888], [-3.077, 5.326, 7.896], [-1.535, 7.986, 7.905], [-0.02, 0.031, 9.698], [3.049, 5.336, 9.703], [-0.038, 5.358, 9.749], [-0.026, 10.634, 9.759], [1.539, 2.628, 9.767], [-3.049, 5.345, 9.814], [-3.046, 10.666, 9.814], [-1.53, 7.937, 9.825], [-0.012, 3.545, 10.286], [-1.528, 11.579, 10.326], [3.05, 3.594, 10.367], [1.528, 6.203, 10.377], [-4.603, 11.517, 10.424], [-3.098, 8.853, 10.436], [-0.007, 8.869, 10.442], [-1.532, 6.193, 10.474], [-0.086, 3.762, 12.092], [-5.236, 9.875, 12.149], [1.509, 6.173, 12.26], [-2.947, 8.351, 12.27], [2.946, 3.628, 12.28], [-3.702, 11.97, 12.308], [0.203, 8.877, 12.358], [-1.519, 6.058, 12.991], [0.597, 1.823, 13.516], [-2.429, 10.509, 13.583], [-1.425, 2.867, 13.69], [-1.409, 8.559, 13.946], [0.902, 7.421, 14.017], [0.907, 4.47, 14.368], [-4.445, 10.878, 14.554], [-4.317, 8.093, 14.547], [3.509, 2.408, 14.635], [-2.284, 6.72, 15.603], [-1.96, 4.089, 16.194], [0.058, 5.867, 16.313], [-0.129, 8.338, 16.384], [2.541, 4.116, 16.34], [0.702, 1.89, 16.406], [-2.636, 10.317, 16.429], [-5.421, 9.73, 16.449], [0.986, 7.085, 18.417], [-1.044, 2.576, 18.342], [-1.756, 9.004, 18.454], [-4.385, 11.05, 18.358], [-1.803, 6.404, 18.403], [0.904, 4.49, 18.363], [-4.522, 8.368, 18.387], [3.576, 2.464, 18.305], [-1.949, 3.825, 20.448], [0.73, 1.845, 20.311], [-0.047, 8.472, 20.445], [-2.76, 10.495, 20.426], [-0.077, 5.817, 20.422], [2.622, 3.852, 20.374], [-2.824, 7.828, 20.428], [-5.481, 9.83, 20.378], [0.941, 7.049, 22.444], [-0.922, 2.385, 22.452], [-1.758, 9.08, 22.437], [-4.501, 11.197, 22.407], [-1.814, 6.406, 22.435], [0.913, 4.387, 22.444], [-4.521, 8.449, 22.494], [3.594, 2.472, 22.416], [-1.971, 3.799, 24.46], [0.722, 1.896, 24.649], [-0.084, 8.386, 24.468], [-2.748, 10.559, 24.425], [-0.046, 5.766, 24.464], [2.639, 3.806, 24.52], [-2.786, 7.782, 24.399], [-5.505, 10.043, 24.436]]}, "structure_relaxed_in_r2scan": {"lattice_angstrom": [[4.614, 2.664, 0.0], [-6.152, 10.655, 0.0], [2.315, -2.973, 38.773]], "species": ["Zr", "Zr", "Ni", "Ni", "Ni", "Ni", "Zr", "Zr", "C", "C", "Zr", "Zr", "Zr", "Ni", "Ni", "Ni", "Zr", "C", "C", "Ni", "Si", "Si", "Si", "Si", "Si", "Si", "Si", "Si", "C", "C", "C", "C", "C", "C", "C", "C", "Si", "Si", "Si", "Si", "Si", "Si", "Si", "Si", "C", "C", "C", "C", "C", "C", "C", "C", "Si", "Si", "Si", "Si", "Si", "Si", "Si", "Si", "C", "C", "C", "C", "C", "C", "C", "C", "Si", "Si", "Si", "Si", "Si", "Si", "Si", "Si", "C", "C", "C", "C", "C", "C", "C", "C", "Si", "Si", "Si", "Si", "Si", "Si", "Si", "Si", "C", "C", "C", "C", "C", "C", "C", "C", "Si", "Si", "Si", "Si", "Si", "Si", "Si", "Si", "C", "C", "C", "C", "C", "C", "C", "C", "Si", "Si", "Si", "Si", "Si", "Si", "Si", "Si", "C", "C", "C", "C", "C", "C", "C", "C", "Si", "Si", "Si", "Si", "Si", "Si", "Si", "Si", "C", "C", "C", "C", "C", "C", "C", "C", "Si", "Zr", "Si", "Si", "Si", "Ni", "Si", "Zr", "Si", "Si", "Ni", "Ni", "Ni", "Zr", "Ni", "Zr", "Zr", "Ni", "Zr", "Ni", "Zr", "Ni", "Zr", "Zr", "Ni", "Ni", "Ni", "Ni", "Ni", "Zr", "Zr", "Zr", "Zr", "Zr", "Zr", "Zr", "Zr", "Ni", "Ni", "Ni", "Ni", "Ni", "Ni", "Ni", "Ni", "Zr", "Zr", "Zr", "Zr", "Zr", "Zr", "Zr", "Zr", "Ni", "Ni", "Ni", "Ni"], "cartesian_positions_angstrom": [[3.631, 3.278, -12.64], [-4.125, 9.301, -12.388], [1.108, 8.187, -12.295], [1.648, 1.342, -12.306], [-1.233, 9.883, -12.269], [-0.457, 3.197, -12.289], [-1.433, 7.309, -12.206], [1.297, 5.448, -12.122], [1.426, 3.19, -11.833], [-5.488, 10.602, -11.221], [-2.313, 11.655, -10.521], [0.642, 9.776, -10.243], [-1.416, 4.581, -10.267], [2.276, 3.92, -10.15], [-2.024, 8.818, -10.042], [0.15, 7.141, -10.12], [0.334, 1.807, -9.998], [1.512, 5.832, -9.836], [-1.716, 6.777, -9.827], [-4.379, 9.992, -9.713], [3.018, 3.519, -7.981], [1.496, 6.145, -7.947], [-1.608, 6.334, -7.932], [-3.08, 8.936, -7.887], [0.009, 3.586, -7.922], [-4.487, 11.465, -7.849], [-1.458, 11.528, -7.886], [-0.07, 8.833, -7.833], [-1.588, 4.479, -7.385], [0.023, 1.757, -7.372], [-3.02, 12.434, -7.235], [-3.138, 7.132, -7.257], [-1.545, 9.764, -7.179], [-0.02, 7.067, -7.243], [-4.594, 9.751, -7.136], [1.531, 4.434, -7.212], [-3.054, 12.434, -5.351], [0.012, 1.772, -5.406], [-1.543, 9.762, -5.313], [-4.608, 9.763, -5.289], [-0.004, 7.089, -5.35], [-3.1, 7.109, -5.351], [1.541, 4.436, -5.348], [-1.551, 4.452, -5.403], [-1.538, 11.538, -4.694], [1.542, 0.902, -4.725], [-0.002, 8.866, -4.713], [-3.075, 8.869, -4.694], [1.543, 6.217, -4.733], [-1.551, 6.213, -4.74], [3.089, 3.557, -4.735], [-0.013, 3.55, -4.757], [-1.538, 11.543, -2.832], [1.538, 0.888, -2.832], [0.0, 8.879, -2.832], [-3.076, 8.879, -2.832], [1.538, 6.215, -2.832], [-1.538, 6.215, -2.832], [3.076, 3.552, -2.832], [0.0, 3.552, -2.832], [0.0, 10.655, -2.209], [-3.076, 10.655, -2.209], [-3.076, 5.327, -2.209], [-1.538, 7.991, -2.209], [-1.538, 2.664, -2.209], [0.0, 5.327, -2.209], [0.0, 0.0, -2.209], [1.538, 2.664, -2.209], [0.0, 10.655, -0.315], [-3.076, 10.655, -0.315], [-3.076, 5.327, -0.315], [-1.538, 7.991, -0.315], [-1.538, 2.664, -0.315], [0.0, 5.327, -0.315], [0.0, 0.0, -0.315], [1.538, 2.664, -0.315], [-1.538, 11.543, 0.315], [1.538, 0.888, 0.315], [0.0, 8.879, 0.315], [-3.076, 8.879, 0.315], [1.538, 6.215, 0.315], [-1.538, 6.215, 0.315], [3.076, 3.552, 0.315], [0.0, 3.552, 0.315], [-1.538, 11.543, 2.203], [1.538, 0.888, 2.203], [0.0, 8.879, 2.203], [-3.076, 8.879, 2.203], [1.538, 6.215, 2.203], [-1.538, 6.215, 2.203], [3.076, 3.552, 2.203], [0.0, 3.552, 2.203], [-3.076, 12.431, 2.826], [0.0, 1.776, 2.826], [-1.538, 9.767, 2.826], [-4.614, 9.767, 2.826], [0.0, 7.103, 2.826], [-3.076, 7.103, 2.826], [1.538, 4.44, 2.826], [-1.538, 4.44, 2.826], [-3.075, 12.43, 4.72], [0.004, 1.774, 4.721], [-1.539, 9.766, 4.727], [-4.615, 9.762, 4.727], [-0.003, 7.104, 4.721], [-3.078, 7.104, 4.725], [1.535, 4.44, 4.718], [-1.539, 4.443, 4.721], [-1.542, 11.542, 5.36], [1.543, 0.885, 5.351], [-0.002, 8.875, 5.356], [-3.075, 8.878, 5.359], [1.536, 6.218, 5.345], [-1.542, 6.218, 5.353], [3.074, 3.553, 5.343], [-0.001, 3.551, 5.35], [3.065, 3.557, 7.224], [1.528, 6.229, 7.231], [0.003, 3.555, 7.238], [-4.601, 11.54, 7.24], [0.001, 8.87, 7.251], [-1.543, 6.221, 7.246], [-3.07, 8.874, 7.257], [-1.54, 11.533, 7.257], [-0.004, 0.018, 7.834], [3.064, 5.334, 7.833], [-0.002, 5.335, 7.849], [-4.607, 7.979, 7.864], [1.542, 2.658, 7.867], [-3.077, 10.641, 7.887], [-3.073, 5.33, 7.884], [-1.533, 7.989, 7.894], [-0.017, 0.033, 9.705], [3.041, 5.344, 9.707], [-0.04, 5.358, 9.741], [-0.022, 10.64, 9.753], [1.532, 2.633, 9.774], [-3.05, 5.348, 9.803], [-3.055, 10.668, 9.819], [-1.526, 7.943, 9.814], [-0.023, 3.551, 10.293], [-1.529, 11.577, 10.321], [3.054, 3.597, 10.369], [1.519, 6.209, 10.38], [-4.602, 11.53, 10.438], [-3.088, 8.852, 10.424], [-0.003, 8.876, 10.43], [-1.533, 6.197, 10.47], [-0.148, 3.813, 12.086], [-5.268, 9.859, 12.156], [1.502, 6.188, 12.258], [-2.939, 8.352, 12.25], [2.928, 3.602, 12.272], [-3.779, 11.974, 12.343], [0.199, 8.896, 12.328], [-1.543, 6.085, 13.027], [0.556, 1.78, 13.544], [-2.544, 10.486, 13.573], [-1.425, 2.832, 13.652], [-1.408, 8.609, 13.906], [0.899, 7.464, 13.987], [0.919, 4.43, 14.319], [-4.512, 10.866, 14.605], [-4.318, 8.059, 14.535], [3.481, 2.381, 14.652], [-2.351, 6.698, 15.646], [-1.996, 4.061, 16.16], [0.008, 5.839, 16.229], [-0.185, 8.307, 16.362], [2.482, 4.076, 16.343], [0.638, 1.867, 16.445], [-2.656, 10.308, 16.42], [-5.453, 9.646, 16.436], [0.971, 7.003, 18.371], [-1.139, 2.579, 18.32], [-1.825, 8.968, 18.451], [-4.409, 10.994, 18.336], [-1.83, 6.343, 18.384], [0.856, 4.443, 18.351], [-4.533, 8.333, 18.374], [3.548, 2.409, 18.292], [-1.988, 3.815, 20.463], [0.686, 1.827, 20.25], [-0.076, 8.438, 20.373], [-2.784, 10.462, 20.438], [-0.12, 5.798, 20.404], [2.582, 3.834, 20.336], [-2.835, 7.779, 20.425], [-5.508, 9.799, 20.352], [0.869, 7.06, 22.411], [-0.898, 2.321, 22.395], [-1.744, 9.013, 22.424], [-4.567, 11.189, 22.369], [-1.835, 6.371, 22.433], [0.906, 4.342, 22.391], [-4.554, 8.385, 22.472], [3.556, 2.416, 22.359], [-1.967, 3.763, 24.373], [0.709, 1.868, 24.598], [-0.095, 8.338, 24.502], [-2.803, 10.513, 24.352], [0.003, 5.71, 24.423], [2.621, 3.784, 24.455], [-2.806, 7.752, 24.369], [-5.579, 10.006, 24.38]]}}], "notes_on_the_results": {"notes": ["in 2 of its 4 cells the two crystals have mixed, so the interface isn't abrupt: the barrier there is that of the mixed layer found, and not of the contact's own crystal and face, and the interface energy includes the heat of that reaction, as far as this thin cell and short search let it go", "the search could add or remove atoms at the chemical potentials given, as if from a reservoir, and the interface energy includes what that gained; had the two crystals been their only source, with pure elements left over, the same cells would give 1.47 J/m², or less if those elements reacted in turn"]}, "run_times": ["structure search with the learned potential PET-MAD, 8 runs (166 to 213 atoms): 806 to 1,321 s each on 16 vCPUs (AMD EPYC).", "r²SCAN relaxation in our DFT code, 4 runs (166 to 205 atoms): 175 to 680 s each on 16 vCPUs (AMD EPYC, Intel Xeon).", "r²SCAN single point in our DFT code (186 atoms): 661 s on 16 vCPUs (AMD EPYC).", "r²SCAN single point in our DFT code, 3 runs (166 to 205 atoms): 132 to 237 s each on 16 vCPUs (AMD EPYC)."]}